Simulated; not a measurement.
{"formula": "HfZrAuC", "space_group": "R3m", "property": "electric field gradients and quadrupole couplings", "method": {"name": "r²SCAN", "program": "dft", "known_error": "These runs use the DFT code's usual PAW data, as the ground state did."}, "notes": ["The gradients are for atoms at rest. Vzz is the tensor's principal value of largest size. A coupling is the size of eQVzz/h, for the isotope's tabulated quadrupole moment Q (Stone, IAEA, INDC(NDS)-0833, 2021).", "Spin–orbit coupling is left out, which can move the gradients at and beside Hf and Au. In our tests it moved some heavy elements' by next to nothing, and Bi's in Bi₂Se₃ by over half.", "The gradients are those of the magnetic state, whose order, uneven filling of the orbitals or slight distortion can give a site a gradient or an asymmetry that the structure's symmetry forbids. Where it makes a site's atoms differ, the largest is given. An NQR line leaves out the hyperfine field of that order, which would split it.", "The remaining notes are on the crystal's structure and ground state.", "r²SCAN can give a metal moments that are too large, or that the real one lacks, and can choose the wrong order."], "caution": "Some of these results are doubtful; see the notes after them.", "structure": {"cell": {"a": 3.301, "c": 21.258}, "sites": [["Hf", "3a", 0, 0, 0], ["Zr", "3a", 0, 0, 0.2133], ["Au", "3a", 0, 0, 0.4384], ["C", "3a", 0, 0, 0.61]], "relaxed_in": "r²SCAN", "starting_structure": "a calculated one from the Alexandria database"}, "values": {"sites": {"Hf": {"Vzz_1e21_V_per_m2": 5.34, "asymmetry": 0.0, "isotope": "177Hf", "quadrupole_coupling_size_MHz": 435, "highest_NQR_line_MHz": 93.3}, "Zr": {"Vzz_1e21_V_per_m2": -0.24, "asymmetry": 0.0, "isotope": "91Zr", "quadrupole_coupling_size_MHz": 1.01, "highest_NQR_line_MHz": 0.303}, "Au": {"Vzz_1e21_V_per_m2": -33.1, "asymmetry": 0.0, "Vzz_axis": "along c", "isotope": "197Au", "quadrupole_coupling_size_MHz": 438, "highest_NQR_line_MHz": 219}, "C": {"Vzz_1e21_V_per_m2": 0.2, "asymmetry": 0.0}}}, "ground_state": {"method": "r²SCAN", "program": "dft", "energy_above_hull_meV_per_atom": 104, "magnetic_order": "ferromagnetic"}, "notes_on_the_results": {"notes": ["By Löwdin's projections in the DFT code, Au's d orbitals hold 9.60 electrons, and dxy + dx²−y² − (dxz + dyz)/2 − dz² is +0.07, with z along the axis of Vzz. These counts move charge from anions to cations, so they compare only between sites with like neighbours, and to about 0.03 electron. A positive imbalance makes Vzz more positive, but uneven p orbitals, which aren't counted, often outweigh it.", "The gradient at Au is less sure than the known error says. Those of linear gold(I) were 11 to 38% too small, and those of square-planar gold(III) up to 1.9 mm/s off, most of all where the measured one is near zero.", "At Hf, Zr and C, a coarser mesh of k-points may change the gradient by up to a quarter, or by 0.04 × 10²¹ V/m² where it is small."]}, "run_times": {"this_property": ["r²SCAN single point with electric field gradients (4 atoms, 17,150 k-points, spin-polarised): 3.5 min on 16 vCPUs (Intel Xeon).", "r²SCAN single point with electric field gradients on a coarser k-mesh as a check (4 atoms, 6,250 k-points, spin-polarised): 5.4 min on 4 vCPUs (Intel Xeon).", "r²SCAN single point (4 atoms, 3,200 k-points, spin-polarised): 23 s on 16 vCPUs (AMD EPYC).", "Together these used 84 vCPU-minutes."]}}